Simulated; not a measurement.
{"formula": "GaSe", "space_group": "P6_3/mmc", "property": "point defect", "of": {"defect": "Br on Se's site"}, "method": {"name": "HSE06 supercell at one k-point, with the atoms held where r²SCAN+rVV10 left them after a search in PBEsol, and corrected for its size", "program": "VASP 6.6.1, with our DFT code for the band gap and the permittivities, and pydefect 0.10.1 for the correction", "known_error": "Twenty donors' levels were 0.13 eV from measured ones on average, but the eight deeper than 0.1 eV were 0.3 off and the worst 1.2."}, "notes": ["Charges from +1 to −1 were calculated, in a supercell of 56 atoms whose images lie 9.9 Å apart. There, at one mean-value k-point, away from Γ, VASP relaxed nine defect structures with PBEsol, and then, with r²SCAN+rVV10, the best at each charge that the defect held. A relaxation stops, often at its first step in the second functional, once it is predicted to gain under 4 meV more in the first or 8 meV in the second, and that gain is counted. One that runs out of steps may have up to 50 meV left. The size correction (after Kumagai and Oba) uses a static permittivity of 6.0 to 10.3 by axis.", "Only the nearest neighbours are listed, so longer bonds may be left out.", "The remaining notes are on the crystal's structure and ground state.", "The gap in r²SCAN+rVV10 is typically 20 to 30% too narrow, by our tests."], "caution": "Some of these results are doubtful; see the notes after them.", "structure": {"cell": {"a": 3.754, "c": 16.115}, "sites": [["Ga", "4f", "1/3", "2/3", 0.1745], ["Se", "4f", "1/3", "2/3", 0.6027]], "relaxed_in": "r²SCAN+rVV10", "starting_structure": "a measured one from the Crystallography Open Database"}, "values": {"host_band_gap_eV": 1.88, "stable_charges": [1, 0, -1], "transition_levels": [{"charges": "+1/0", "above_valence_band_eV": 1.36, "below_conduction_band_eV": 0.52}, {"charges": "0/-1", "above_valence_band_eV": 1.45, "below_conduction_band_eV": 0.43}]}, "ground_state": {"method": "r²SCAN+rVV10", "program": "our DFT code", "energy_above_hull_meV_per_atom": 0, "magnetic_order": "none"}, "notes_on_the_results": {"notes": ["VASP then ran HSE06 on three of the defect's structures and on the perfect cell, with the atoms held. Those are the states that were stable in r²SCAN or might become so, and the hybrid hasn't tested any other charge. The valence-band top is the perfect cell's highest level, moved by r²SCAN's step from its k-point to the true top, and the gap of 1.9 eV is HSE06's by our DFT code.", "As the Fermi level rises through the gap, the defect's charge goes from +1 to 0, then −1. (+1/0) lies 1.36 eV above the valence-band top and 0.52 eV below the conduction-band bottom. (0/−1) lies 1.45 eV above the valence-band top and 0.43 eV below the conduction-band bottom.", "Counting from the valence-band top, the study from r²SCAN+rVV10's energies, in the same gap, has (+1/0) at 1.24 eV; (0/−1) at 1.32 eV.", "At a charge of +1, it has 3 Ga at 2.60 to 2.63 Å, where Se had 3 Ga at 2.46 Å. At a charge of 0, with one unpaired electron and 34% of the atoms' spin on one Ga, it has 2 Ga at 2.51 to 2.55 Å, where Se had 3 Ga at 2.46 Å (of which 1 Ga is now 3.35 Å away), and one Ga atom has moved 0.9 Å away from the defect's site. At a charge of −1, it has 2 Ga at 2.51 Å, where Se had 3 Ga at 2.46 Å (of which 1 Ga is now 3.84 Å away), and one Ga atom has moved 1.4 Å away from the defect's site.", "The charge 0 is stable by only 0.04 eV, which is within this method's error, so it may not be stable at all."]}, "run_times": {"this_property": ["Our DFT code, r²SCAN single point, 2 runs (8 atoms): 7 s (72 k-points) and 7 s (300 k-points) on 4 vCPUs (AMD EPYC).", "Our DFT code, r²SCAN single point with band energies, 3 runs (8 atoms): from 6 s (72 k-points, bands at 8 k-points) to 11 s (72 k-points, bands at 56 k-points) on 4 vCPUs (AMD EPYC), summing to 23 s.", "Our DFT code, HSE06 single point with band energies (8 atoms, 98 k-points, bands at 3 k-points): 51 s on 16 vCPUs (AMD EPYC).", "Our DFT code, r²SCAN DFPT Γ-point phonons, permittivity and Born charges with their ground state (8 atoms, 128 k-points, 432-point k-mesh for the density and further k-points of its own for the field's response): 32 s on 16 vCPUs (AMD EPYC).", "pydefect, finite-size charge corrections, 10 runs: 2 to 3 s each on 4 vCPUs (AMD EPYC), summing to 23 s.", "Its runs, timed or not, include those on the perfect crystal, and the semilocal search for the defect's structures."]}}